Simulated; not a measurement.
{"formula": "Ba2Mg5Sn3", "space_group": "Ibam", "property": "relaxed structure and formation energy", "method": {"name": "r²SCAN", "program": "dft", "known_error": "On alloys and other crystals with few anions or none in our tests, it missed measured formation enthalpies by 0.05 eV per atom and volumes by 1.5% on average. Its competing phases and elements may have used any of our builds. Put on one zero, their energies agreed within 0.13 meV per atom in nine of ten, but about one magnetic run in fifty ended in another state."}, "notes": ["A learned potential took the relaxation's first steps, and DFT finished it. No distortion of lower symmetry was looked for, except any that an order of spins or orbitals brings, so the crystal may be unstable against one.", "The values with spin–orbit coupling rest on a further run, with no atom moved. All the others leave it out.", "The hull is built from a list of measured and predicted phases of these elements, in the same method. Most of those were relaxed by a learned potential and then loosely by DFT, which in a few left the potential's cell as it was.", "The states at the Fermi level are averaged over about 0.1 eV.", "A label such as Mg1 counts that element's sites, in the structure's order.", "The formation energy is relative to bcc Ba, hcp Mg and grey Sn.", "Our list of phases has no other structure of this formula, so none was compared.", "r²SCAN puts grey tin, the reference for Sn, about 0.1 eV per atom too far below white tin, the metal (against the real difference in Mehl et al., arXiv:2010.07168). So a metal's formation energy can be about 0.1 eV too high for each Sn atom, as our fit to measured intermetallics also finds, with a wide scatter. That changes its energy above the hull only where elemental Sn is a competing phase."], "values": {"formation_energy_eV_per_atom": -0.459, "energy_above_hull_meV_per_atom": 41, "cohesive_energy_eV_per_atom": 2.7, "band_gap_eV": 0.0, "states_at_fermi_level_per_eV_per_atom": 0.25, "unenhanced_sommerfeld_coefficient_mJ_per_K2_per_mol_of_atoms": 0.58, "density_g_per_cm3": 4.2, "volume_Å3_per_atom": 29.75, "magnetic_order": "none", "formation_energy_with_spin_orbit_eV_per_atom": -0.461, "band_gap_with_spin_orbit_eV": 0.0, "states_at_fermi_level_with_spin_orbit_per_eV_per_atom": 0.25, "dimensions_of_bonding": 3, "is_polar": false, "nearest_neighbours_Å": {"Mg–Sn": 2.86, "Ba–Mg": 3.71}, "neighbours": {"Ba": "10 Mg at 3.71 to 4.04 Å and 6 Sn at 3.72 to 3.86 Å", "Mg1": "4 Sn at 2.99 Å, 4 Mg (2 at 3.28 and 2 at 3.43 Å) and 4 Ba at 4.04 Å", "Mg2": "3 Sn (2 at 2.92 and 1 at 3.69 Å), 5 Mg (2 at 3.06, 1 at 3.28 and 2 at 3.43 Å) and 4 Ba at 3.97 Å", "Mg3": "3 Sn (1 at 2.86 and 2 at 2.91 Å), 2 Mg at 3.06 Å and 4 Ba (2 at 3.71, 1 at 3.72 and 1 at 3.88 Å)", "Sn1": "6 Mg (4 at 2.91 and 2 at 3.69 Å), 2 Sn at 3.43 Å and 4 Ba at 3.86 Å [distorted cuboctahedron]", "Sn2": "5 Mg (1 at 2.86, 2 at 2.92 and 2 at 2.99 Å) and 4 Ba (1 at 3.72, 2 at 3.73 and 1 at 3.76 Å)"}, "lowest_mixture_of_other_formulas": [{"formula": "BaMgSn", "space_group": "P4/nmm", "share_of_atoms": 0.48, "formation_energy_eV_per_atom": -0.699}, {"formula": "Ba2Mg12Sn7", "space_group": "P-3", "share_of_atoms": 0.42, "formation_energy_eV_per_atom": -0.392, "structure_is_from": "Alexandria"}, {"formula": "Mg", "share_of_atoms": 0.1}], "energy_above_that_mixture_meV_per_atom": 41}, "structure": {"cell": {"a": 12.426, "b": 13.946, "c": 6.868}, "sites": [["Ba", "8j", 0.2408, 0.3766, 0], ["Mg", "4a", 0, 0, 0.25], ["Mg", "8g", 0, 0.2351, 0.25], ["Mg", "8j", 0.1285, 0.6241, 0], ["Sn", "4b", 0.5, 0, 0.25], ["Sn", "8j", 0.1412, 0.122, 0]], "relaxed_in": "r²SCAN", "before_relaxation": {"source": "a calculated one from the Alexandria database", "space_group": "Ibam", "cell": {"a": 12.589, "b": 13.949, "c": 6.82}, "sites": [["Ba", "8j", 0.243, 0.3765, 0], ["Mg", "4a", 0, 0, 0.25], ["Mg", "8g", 0, 0.2361, 0.25], ["Mg", "8j", 0.1299, 0.6271, 0], ["Sn", "4b", 0.5, 0, 0.25], ["Sn", "8j", 0.1418, 0.1219, 0]]}}, "notes_on_the_results": {"notes": ["The relaxed crystal is itself among the listed phases, one from Alexandria.", "No moments survive from a start with parallel spins.", "It has no gap, as the valence and conduction bands overlap, by at least 0.65 eV.", "With spin–orbit coupling it has no gap, as the valence and conduction bands overlap by at least 0.63 eV. Without it there is none, as they overlap by at least 0.65 eV. The two overlaps come from different k-points, so a change in them needn't all be the coupling's."]}, "run_times": {"relaxation_and_ground_state": ["The learned potential PET-MAD, first guess at the structure, which DFT may not use (20 atoms): 17 s on 4 vCPUs (AMD EPYC).", "r²SCAN single point, 2 runs (20 atoms): 21 s (72 k-points, light settings) and 46 s (24 k-points, spin-polarised) on 4 vCPUs (Intel Xeon).", "r²SCAN single point, 2 runs (20 atoms): 10 s (144 k-points) and 11 s (72 k-points, spin-polarised, light settings) on 16 vCPUs (AMD EPYC).", "r²SCAN relaxation (20 atoms, 81 k-points, 5 steps): 13 s on 16 vCPUs (AMD EPYC).", "r²SCAN single point with band energies, 3 runs (20 atoms, 96 k-points): from 14 s (bands at 22 k-points) to 31 s (bands at 18 k-points) on 16 vCPUs, summing to 68 s.", "r²SCAN single point with density of states (20 atoms, 45 k-points, 360-point k-mesh for the density of states): 24 s on 16 vCPUs (AMD EPYC).", "r²SCAN+SOC single point with density of states (20 atoms, 45 k-points, 360-point k-mesh for the density of states): 55 s on 16 vCPUs (AMD EPYC).", "r²SCAN+SOC single point with band energies (20 atoms, 45 k-points, bands at 13 k-points): 32 s on 16 vCPUs (Intel Xeon).", "Together these used 62 vCPU-minutes."]}}